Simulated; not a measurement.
{"formula": "ZrMnNiSi2", "space_group": "I-4m2", "property": "magnetic ground state among collinear orders", "method": {"name": "r²SCAN", "program": "dft", "known_error": "On metals of V to Ni other than oxides and halides in our tests, it told rightly whether a magnet has a net moment or is an antiferromagnet in 82 of 96, made strong magnets' net moments 14% too large on average, and gave moments to 13 of 22 that have no magnetic order. Its competing phases and elements may have used any of our builds. Put on one zero, their energies agreed within 0.13 meV per atom in nine of ten, but about one magnetic run in fifty ended in another state."}, "notes": ["The moments are spins alone, and a site's is that within a sphere whose radius is about 0.4 of its atom's shortest bond.", "Plain r²SCAN's moments in the antiferromagnetic metals that we tested were about right where the measured ones are large, but 1 to 2 μB too high where those are about 2 μB or less. Plain r²SCAN also gives moments, small or large, to many metals that have no magnetic order."], "caution": "Some of these results are doubtful; see the notes after them.", "structure": {"cell": {"a": 3.743, "c": 10.174}, "sites": [["Zr", "2a", 0, 0, 0], ["Mn", "2c", 0, 0.5, 0.25], ["Ni", "2d", 0, 0.5, 0.75], ["Si", "4e", 0, 0, 0.3865]], "relaxed_in": "r²SCAN", "starting_structure": "a calculated one from the Open Quantum Materials Database"}, "values": {"magnetic_order": "antiferromagnetic", "kind_of_order_is_decided_in_this_method": true, "net_moment_μB_per_formula_unit": 0.0, "site_moments_μB": {"Mn": [2.74, -2.74], "Ni": [0.05, -0.05]}, "list_of_orders": [{"order": "the ground state's order (spins opposed in half of the Mn–Mn pairs at 3.77 Å and half at 5.73 Å)", "energy_meV_per_magnetic_atom": -35}, {"order": "parallel spins", "energy_meV_per_magnetic_atom": 0}, {"order": "spins opposed in none of the Mn–Mn pairs at 3.77 Å and all at 5.73 Å", "energy_meV_per_magnetic_atom": 18.8}, {"order": "spins opposed in all of the Mn–Mn pairs at 3.77 Å and half at 5.73 Å", "energy_meV_per_magnetic_atom": 35}]}, "ground_state": {"method": "r²SCAN", "program": "dft", "energy_above_hull_meV_per_atom": 74}, "notes_on_the_results": {"notes": ["By their coarse meshes of k-points, the list's energies can be several meV off.", "Spins are opposed in half of the Mn–Mn pairs at 3.74 Å and in all at 5.29 Å. The spins form alternating (101) layers, 3.5 Å apart.", "This is the lowest state found from six collinear starts. The list's distances and energies, per Mn, are from rougher runs with fewer k-points, on the structure relaxed from parallel spins. With the two compared states relaxed and with the full k-points, this state lies 50 meV per Mn below parallel spins. The list leaves out the state without moments, which lies at +566.", "In its magnetic order, a distortion strains the crystal by up to 0.8% and shifts atoms by up to 0.03 Å, which is averaged out in the structure that is given."]}}